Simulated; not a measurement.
{"formula": "CaTiSiO5", "space_group": "C2/c", "property": "point defect", "of": {"defect": "Si on Ti's site"}, "method": {"name": "DD-RSH-CAM supercell at one k-point, with the atoms held where r²SCAN left them after a search in PBEsol, and corrected for its size", "program": "VASP 6.6.1, with our DFT code for the band gap and the permittivities, and pydefect 0.10.1 for the correction"}, "notes": ["Charges from +4 to −2 were calculated, in a supercell of 80 atoms whose images lie 9.9 Å apart. There, at one mean-value k-point, away from Γ, VASP relaxed 22 defect structures with PBEsol, and then, with r²SCAN, the best at each charge that the defect held. A relaxation stops, often at its first step in the second functional, once it is predicted to gain under 4 meV more in the first or 8 meV in the second, and that gain is counted. One that runs out of steps may have up to 50 meV left. The size correction (after Kumagai and Oba) uses a static permittivity of 13 to 191 by axis.", "An electron that might trap itself beside it wasn't sought. This Si has no valence electron left to give once the defect's charge is 0, so at +2 the further holes are on the host's atoms. Only the nearest neighbours are listed, so longer bonds may be left out.", "The remaining notes are on the crystal's structure and ground state.", "A measured crystal that otherwise matches it is reported with a distortion to a lower symmetry, which the calculated one lacks.", "In a wide-gap oxide of Ti, V, Nb, Ta, Mo or W, the gap in r²SCAN is typically 0 to 15% below the measured edge of absorption, by our tests."], "caution": "Some of these results are doubtful; see the notes after them.", "structure": {"cell": {"a": 6.574, "b": 8.697, "c": 7.038, "beta": 113.81}, "sites": [["Ca", "4e", 0, 0.3296, 0.25], ["Ti", "4a", 0, 0, 0], ["Si", "4e", 0, 0.681, 0.25], ["O", "4e", 0, 0.0702, 0.25], ["O", "8f", 0.1013, 0.2125, 0.6169], ["O", "8f", 0.1853, 0.4352, 0.9102]], "relaxed_in": "r²SCAN", "starting_structure": "a calculated one from the Materials Project"}, "values": {"host_band_gap_eV": 6.35, "stable_charges": null, "transition_levels": [{"charges": "+3/+2", "above_valence_band_eV": null, "below_conduction_band_eV": null}, {"charges": "+2/+1", "above_valence_band_eV": null, "below_conduction_band_eV": null}, {"charges": "+1/0", "above_valence_band_eV": 2.29, "below_conduction_band_eV": 4.06}]}, "ground_state": {"method": "r²SCAN", "program": "our DFT code", "energy_above_hull_meV_per_atom": 0, "magnetic_order": "none"}, "notes_on_the_results": {"notes": ["VASP then ran DD-RSH-CAM on five of the defect's structures and on the perfect cell, with the atoms held. Those are the states that were stable in r²SCAN or might become so, and the hybrid hasn't tested any other charge. The valence-band top is the perfect cell's highest level, moved by r²SCAN's step from its k-point to the true top, and the gap of 6.4 eV is DD-RSH-CAM's by our DFT code. DD-RSH-CAM's share of exact exchange falls from 100% at short range to 24% at long range, which is the inverse of the crystal's electronic permittivity, and is half way between at 0.3 Å. Where a band edge is made of d levels whose shell isn't full, DD-RSH-CAM's gap can be far too wide: by 1 to 3 eV in the monoxides from MnO to NiO (Liu et al., 2020, J. Phys.: Condens. Matter 32, 015502). In our tests it is 0.7 eV too wide in TiO₂, whose shell is empty, and in LiCoO₂, whose cobalt has no moment, it is 6.5 eV where HSE06 gives 4.2.", "The study in r²SCAN has these doubts. The closed shell at a charge of +2 came out unstable beside a stable open one, from whose structure it wasn't started. So a lower form or spin of it may have been missed, and its energy and levels aren't settled. By this method a hole also traps itself in the perfect crystal, by 0.99 eV, so no more than the rest of its depth binds it to the defect. The hybrid ran only on its structures, so a level beside a charge of +2 isn't settled here either.", "As the Fermi level rises through the gap, the defect's charge seems to go from +3 to +2, then +1, then 0. (+3/+2) isn't settled, and came out 1.43 eV above the valence-band top and 4.92 eV below the conduction-band bottom. (+2/+1) isn't settled, and came out 1.82 eV above the valence-band top and 4.53 eV below the conduction-band bottom. (+1/0) lies 2.29 eV above the valence-band top and 4.06 eV below the conduction-band bottom. No negative state was found to be stable in the gap.", "Counting from the valence-band top, the study from r²SCAN's energies, in HSE06's gap of 4.7 eV, has (+3/+1) unsettled at 0.52 eV; (+1/0) at 1.43 eV. That puts (+1/0) 3.26 eV below HSE06's conduction-band bottom. That study's energy at a charge of +1 isn't plain r²SCAN's, whose self-interaction tends to spread a carrier. The trapped hole's energy is taken from its orbital, as calculated in the same structure without that carrier. Not all of that study's levels are settled.", "At a charge of 0, it has 6 O at 1.72 to 1.88 Å, where Ti had 6 O at 1.86 to 2.02 Å. At a charge of +1, with one unpaired electron and 78% of the atoms' spin on one O, it has 6 O at 1.68 to 1.89 Å, where Ti had 6 O at 1.86 to 2.02 Å. At a charge of +2, it has 6 O at 1.65 to 1.90 Å, where Ti had 6 O at 1.86 to 2.02 Å, and lies 0.3 Å off the site, and one Si atom has moved 1.0 Å away from the defect's site, and two O have formed a bond of 1.53 Å. At a charge of +3, with one unpaired electron and 67% of the atoms' spin on one O, it has 6 O at 1.62 to 1.91 Å, where Ti had 6 O at 1.86 to 2.02 Å, and lies 0.4 Å off the site, and one O atom has moved 1.0 Å off its site, and two O have formed a bond of 1.39 Å.", "At a charge of +3, DD-RSH-CAM leaves a force of 2.9 eV/Å, net of any in the perfect cell, on an atom, so that state might gain up to some tenths of an eV by relaxing. With self-interaction taken out, the study in r²SCAN traps a hole 1.43 eV from the valence-band top, at a charge of +1. Methods can differ by half an eV or more on such a carrier, even on one structure."], "on_the_method": {"known_error": "This sort of defect wasn't checked systematically, but donors' levels deeper than 0.1 eV were 0.4 eV from measured ones on average, and anion vacancies' 0.2 eV."}}, "run_times": {"this_property": ["Our DFT code, r²SCAN DFPT permittivity and Born charges with their ground state (16 atoms, 48 k-points, further k-points of its own for the field's response): 12 s on 16 vCPUs (AMD EPYC).", "Our DFT code, RPA@r²SCAN dielectric matrix at one q-point with its ground state (16 atoms, 3 k-points, 768 empty bands, 150 eV screening cutoff): 13 s on 16 vCPUs (Intel Xeon).", "Our DFT code, DD-RSH-CAM single point (16 atoms, 30 k-points): 47 s on 16 vCPUs (Intel Xeon).", "Our DFT code, DD-RSH-CAM's screened stand-in single point with band energies (16 atoms, 30 k-points, bands at 5 k-points): 41 s on 16 vCPUs (AMD EPYC).", "Our DFT code, r²SCAN single point (16 atoms, 48 k-points): 8 s on 4 vCPUs (AMD EPYC).", "Our DFT code, HSE06 single point with band energies (16 atoms, 30 k-points, bands at 5 k-points): 61 s on 16 vCPUs (AMD EPYC).", "Our DFT code, r²SCAN single point with band energies (16 atoms, 120 k-points, bands at 4 k-points): 12 s on 4 vCPUs (AMD EPYC).", "Our DFT code, r²SCAN DFPT Γ-point phonons, permittivity and Born charges with their ground state (16 atoms, 48 k-points, further k-points of its own for the field's response): 27 s on 16 vCPUs (AMD EPYC).", "Our DFT code, r²SCAN DFPT Γ-point phonons with their ground state (16 atoms, 245 k-points): 56 s on 16 vCPUs (AMD EPYC).", "pydefect, finite-size charge corrections, 31 runs: 2 to 8 s each on 4 vCPUs, summing to 2.2 min.", "Its runs, timed or not, include those on the perfect crystal, and the semilocal search for the defect's structures."]}}